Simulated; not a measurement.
{"material": "Fm-3m ZrN(100) on P6₃/mmc Mg(0001)", "family": "joints between two conductors", "design": {"substrate": "Mg", "film": "ZrN", "fit": 1}, "method": "One abrupt interface between two stoichiometric slabs in vacuum, at 0 K, with the film strained to the substrate. Indices are on the axes of each space group's standard setting. Each crystal was relaxed beforehand in r²SCAN+rVV10 in VASP. The learned potential PET-MAD ranked its faces and endings, and with D3 chose the arrangement, and but for magnetic metals and some other magnets set the film's thinning and inner displacements and each slab's far face, which DFT holds as they are. r²SCAN+rVV10 in our DFT code (PAW, 480 eV, dipole correction) relaxed up to 6 Å on each side of the interface, and the same atoms of each slab alone, for up to three pairs of endings. The values are those of the pair with the highest work of separation less the cost of its two cuts, which is the potential's less what the bare slabs gain in DFT.", "check_against_measurements": {"summary": "The works were compared with published values for 30 pairs. The 6 pairs of solid elements, whose values rest on estimated surface energies, were 0.27 J/m² off (root mean square), but the 24 of a metal on a carbide, nitride or boride, mostly measured as liquid drops and then raised by 28% (the median by which the solid metals' calculated surface energies exceed their liquids' measured surface tensions), were 1.3 J/m² too high on average, and their differences hardly beat predicting none (1.15 against 1.26 J/m²). The work functions of 41 faces, nearly all of elements, were 0.31 eV off, and 0.11 eV too low on average. Works between other compounds, and the distance, are unchecked. About a fifth of the library was added after this comparison: most of its magnets, ordered alloys and semimetals, every crystal of over 24 atoms, and those with Pr, Nd or a noble gas.", "properties": {"work of separation": {"bar": "missed, with an error in a change of 1.18 J/m², against a bar of 0.45 and 1.44 for predicting no change", "least_change_taken_as_resolved": "1.45 J/m²"}, "contact potential": {"bar": "missed, with an error in a change of 0.41 eV, against a bar of 0.30 and 0.82 for predicting no change", "least_change_taken_as_resolved": "0.45 eV"}}}, "warnings": ["Nothing tests how far the two crystals would react in time, or whether this interface could be grown. Other faces, endings or oxygen contents can give very different values."], "caution": "Some of these results are doubtful; see the notes after them.", "substrate": {"formula": "Mg", "space_group": "P6_3/mmc", "lattice_lengths_A": [3.142, 3.142, 5.236], "face": "(0001)", "cells_in_the_ending": 1, "outer_planes_before_relaxing": "Mg, Mg at 2.6 Å", "bare_work_function_eV": 3.9}, "film": {"formula": "ZrN", "space_group": "Fm-3m", "lattice_lengths_A": [4.58, 4.58, 4.58], "face": "(100)", "cells_in_the_ending": 1, "outer_planes_before_relaxing": "ZrN, ZrN at 2.3 Å", "on_the_relaxed_bare_face": "each element's outermost atom lies at a depth of 0.0 Å for N and 0.2 Å for Zr", "note": "The lattice lengths are the unstrained crystal's, and the bare levels the strained film's.", "bare_work_function_eV": 2.12}, "fit": "5 cells of ZrN(100) on 6 of Mg(0001), with [011] along [11-20], in 51.3 Å² and 90 atoms; the film is strained by +0.8% and −3.0% in the plane and +0.5% along its normal", "values": {"work_of_separation_J_per_m2": 1.29, "shortest_distance_across_A": 2.36, "contact_potential_eV": -1.78}, "standard_errors": {}, "definitions": {"work_of_separation_J_per_m2": "The energy to part the interface into two relaxed slabs, with the film still strained.", "shortest_distance_across_A": "The shortest distance between an atom of the substrate and one of the film.", "contact_potential_eV": "The film's work function less the substrate's, on the bare faces that join."}, "search": ["the learned potential PET-MAD, with D3's dispersion, relaxed 32 placings, and has a work of separation of 1.42 J/m² for this one", "Mg ends, before relaxing and in one cell of its face, in Mg, Mg at 2.6 Å", "ZrN ends, before relaxing and in one cell of its face, in ZrN, ZrN at 2.3 Å"], "other_endings": [], "bonding": "shortest distance across 2.36 Å (N–Mg, the film's atom first); contacts within 1.17 times their covalent radii and 0.7 Å of both atoms' shortest: N–Mg 5.8 per nm² at 2.36–2.43 Å, Zr–Mg 7.8 per nm² at 3.17–3.36 Å", "structure": {"cell_A": [[3.142, 0.0, 0.0], [0.0, 16.325, 0.0], [0.0, 0.0, 38.4]], "symbols": "Mg Mg Mg Mg Mg Mg Mg Mg Mg Mg Mg Mg Mg Mg Mg Mg Mg Mg Mg Mg Mg Mg Mg Mg Mg Mg Mg Mg Mg Mg Zr N Zr N Zr N Zr N Zr N Zr N Zr N Zr N Zr N Zr N Zr N Zr N Zr N Zr N Zr N Zr N Zr N Zr N Zr N Zr N Zr N Zr N Zr N Zr N Zr N Zr N Zr N Zr N Zr N Zr N", "substrate_atoms": 30, "positions_from_the_learned_potential_A": [[1.57, 0.91, 6.8], [0.0, 1.81, 9.42], [1.57, 0.91, 12.02], [0.0, 1.8, 14.46], [1.58, 0.85, 16.97], [0.0, 3.63, 6.8], [1.57, 4.53, 9.42], [3.14, 3.63, 12.02], [1.58, 4.61, 14.56], [0.01, 3.43, 16.9], [1.57, 6.35, 6.8], [0.0, 7.25, 9.42], [1.57, 6.35, 12.02], [0.01, 7.3, 15.12], [1.58, 5.82, 17.74], [0.0, 9.07, 6.8], [1.57, 9.98, 9.42], [3.14, 9.07, 12.02], [1.58, 9.97, 14.7], [1.59, 8.93, 17.72], [1.57, 11.79, 6.8], [0.0, 12.7, 9.42], [1.57, 11.79, 12.02], [0.0, 12.63, 14.66], [1.58, 12.1, 17.67], [0.0, 14.51, 6.8], [1.57, 15.42, 9.42], [3.14, 14.51, 12.02], [1.58, 15.38, 14.46], [0.01, 14.63, 16.94], [1.58, 12.22, 31.39], [0.02, 10.58, 31.6], [0.01, 13.85, 29.2], [1.58, 12.22, 29.23], [1.58, 12.22, 26.91], [0.01, 13.85, 26.91], [0.01, 13.85, 24.61], [1.58, 12.22, 24.61], [1.58, 12.21, 22.31], [0.01, 13.85, 22.26], [0.01, 13.87, 20.01], [1.58, 12.23, 19.99], [1.58, 8.95, 31.39], [0.02, 7.32, 31.6], [0.01, 10.58, 29.2], [1.58, 8.95, 29.23], [1.58, 8.95, 26.91], [0.01, 10.58, 26.91], [0.01, 10.58, 24.61], [1.58, 8.95, 24.61], [1.58, 8.95, 22.3], [0.01, 10.59, 22.27], [0.01, 10.59, 19.99], [1.58, 8.95, 20.0], [1.58, 5.69, 31.39], [0.02, 4.05, 31.6], [0.01, 7.32, 29.2], [1.58, 5.69, 29.23], [1.58, 5.69, 26.91], [0.01, 7.32, 26.91], [0.01, 7.32, 24.61], [1.58, 5.69, 24.61], [1.58, 5.69, 22.31], [0.01, 7.32, 22.28], [0.01, 7.32, 20.01], [1.58, 5.67, 20.01], [1.58, 2.42, 31.39], [0.02, 0.79, 31.6], [0.01, 4.05, 29.2], [1.58, 2.42, 29.23], [1.58, 2.42, 26.91], [0.01, 4.05, 26.91], [0.01, 4.05, 24.61], [1.58, 2.42, 24.61], [1.58, 2.41, 22.33], [0.01, 4.05, 22.26], [0.01, 4.03, 20.01], [1.58, 2.41, 20.09], [1.58, 15.48, 31.39], [0.02, 13.85, 31.6], [0.01, 0.79, 29.2], [1.58, 15.48, 29.23], [1.58, 15.48, 26.91], [0.01, 0.79, 26.91], [0.01, 0.79, 24.61], [1.58, 15.48, 24.61], [1.58, 15.49, 22.33], [0.01, 0.79, 22.24], [0.01, 0.79, 19.95], [1.58, 15.49, 20.1]], "relaxed_positions_A": [[1.57, 0.91, 6.8], [0.0, 1.81, 9.42], [1.57, 0.91, 12.02], [0.0, 1.8, 14.47], [1.58, 0.87, 17.04], [0.0, 3.63, 6.8], [1.57, 4.53, 9.42], [3.14, 3.63, 12.02], [1.58, 4.62, 14.54], [0.01, 3.45, 16.89], [1.57, 6.35, 6.8], [0.0, 7.25, 9.42], [1.57, 6.35, 12.02], [0.0, 7.32, 15.01], [1.58, 5.85, 17.69], [0.0, 9.07, 6.8], [1.57, 9.98, 9.42], [3.14, 9.07, 12.02], [1.57, 9.98, 14.64], [1.58, 8.94, 17.67], [1.57, 11.79, 6.8], [0.0, 12.7, 9.42], [1.57, 11.79, 12.02], [0.0, 12.64, 14.64], [1.58, 12.07, 17.61], [0.0, 14.51, 6.8], [1.57, 15.42, 9.42], [3.14, 14.51, 12.02], [1.57, 15.39, 14.49], [0.01, 14.63, 16.96], [1.58, 12.21, 31.42], [0.01, 10.58, 31.62], [0.01, 13.84, 29.22], [1.58, 12.21, 29.26], [1.58, 12.21, 26.94], [0.01, 13.84, 26.94], [0.01, 13.84, 24.64], [1.58, 12.21, 24.64], [1.58, 12.21, 22.34], [0.01, 13.84, 22.29], [0.01, 13.86, 20.03], [1.58, 12.22, 20.04], [1.58, 8.94, 31.42], [0.01, 7.31, 31.62], [0.01, 10.57, 29.22], [1.58, 8.94, 29.26], [1.58, 8.94, 26.94], [0.01, 10.57, 26.94], [0.01, 10.57, 24.64], [1.58, 8.94, 24.64], [1.58, 8.94, 22.34], [0.01, 10.58, 22.28], [0.01, 10.57, 20.02], [1.58, 8.94, 20.05], [1.58, 5.68, 31.42], [0.01, 4.05, 31.62], [0.01, 7.31, 29.22], [1.58, 5.68, 29.26], [1.58, 5.68, 26.94], [0.01, 7.31, 26.94], [0.01, 7.31, 24.64], [1.58, 5.68, 24.64], [1.58, 5.67, 22.34], [0.01, 7.31, 22.3], [0.01, 7.32, 20.03], [1.58, 5.67, 20.05], [1.58, 2.41, 31.42], [0.01, 0.78, 31.62], [0.01, 4.04, 29.22], [1.58, 2.41, 29.26], [1.58, 2.41, 26.94], [0.01, 4.04, 26.94], [0.01, 4.04, 24.64], [1.58, 2.41, 24.64], [1.58, 2.41, 22.36], [0.01, 4.04, 22.28], [0.01, 4.02, 20.03], [1.58, 2.4, 20.1], [1.58, 15.47, 31.42], [0.01, 13.84, 31.62], [0.01, 0.78, 29.22], [1.58, 15.47, 29.26], [1.58, 15.47, 26.94], [0.01, 0.78, 26.94], [0.01, 0.78, 24.64], [1.58, 15.47, 24.64], [1.58, 15.47, 22.35], [0.01, 0.78, 22.28], [0.01, 0.77, 20.01], [1.58, 15.47, 20.11]], "largest_force_eV_per_A": 0.018}, "notes_on_the_results": {"warnings": ["The joined cell has rearranged, moving an atom of Mg in Mg by 1.6 Å, and another search could end elsewhere."]}, "run_times": ["structure search with the learned potential PET-MAD and D3 (90 atoms): 117 s on 16 vCPUs (AMD EPYC).", "r²SCAN+rVV10 relaxation of a slab in our DFT code, 3 runs (30 to 90 atoms): 29 to 250 s each on 16 vCPUs (Intel Xeon).", "r²SCAN+rVV10 single point of a slab in our DFT code, 3 runs (30 to 90 atoms): 22 to 126 s each on 16 vCPUs (AMD EPYC, Intel Xeon)."]}